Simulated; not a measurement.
{"formula": "RbBaScSi3O9", "space_group": "P2_1/c", "property": "point defect", "of": {"defect": "La on Ba's site"}, "method": {"name": "r²SCAN supercell at one k-point, searched from several starting structures in PBEsol, relaxed in VASP, given its energies by single points in our DFT code, corrected for its size, and set against HSE06's band edges", "program": "VASP 6.6.1 for the supercells' structures, with our DFT code for their energies, our DFT code for the band edges and the permittivity, and pydefect 0.10.1 for the correction", "known_error": "Twenty donors' levels were 0.15 eV from measured ones on average, but the seven deeper than 0.1 eV were 0.4 off and the worst 1.4; formation energies were 0.5 eV off for Schottky and Frenkel pairs, nearly all in halides, and a like calculation of neutral oxygen vacancies was 0.8 eV off. All those tests but the oxygen vacancies' had VASP's energies for the supercells, and not our DFT code's. The cells weren't relaxed again in our DFT code, which would usually change the energies only slightly."}, "notes": ["Charges from +1 to −1 were calculated, in a supercell of 120 atoms whose images lie 12.4 Å apart. There, at one mean-value k-point, away from Γ, VASP relaxed eleven defect structures with PBEsol, and then, with r²SCAN, the best at each charge that the defect held. A relaxation stops, often at its first step in the second functional, once it is predicted to gain under 4 meV more in the first or 8 meV in the second, and that gain is counted. One that runs out of steps may have up to 50 meV left. The size correction (after Kumagai and Oba) uses a static permittivity of 8.5 to 10.1 by axis.", "Where La has a partly filled d or f shell, its levels are less sure, since r²SCAN misplaces such a shell.", "The remaining notes are on the crystal's structure and ground state.", "The gap in r²SCAN is typically 20 to 30% too narrow, by our tests."], "caution": "Some of these results are doubtful; see the notes after them.", "values": {"host_band_gap_eV": 6.5, "stable_charges": [1, 0], "further_charges_may_be_stable": true, "transition_levels": [{"charges": "+1/0", "above_valence_band_eV": null, "below_conduction_band_eV": null}], "formation_energy_with_fermi_level_at_valence_band_top_eV": {"+1": -3.69, "0": null}, "formation_energy_with_fermi_level_in_mid_gap_eV": -0.44, "growth_for_these_energies": {"favours_the_defect": "most", "chemical_potentials_from_elements_at_0_K_eV": {"La": -2.99, "Ba": -2.74}, "in_equilibrium_with": ["elemental Si", "solid La₂Si₂O₇ from the Materials Project", "solid Rb₂Si₂O₅ (structure by analogy)", "solid Sc₂Si₂O₇ from the Materials Project", "solid Rb₃ScSi₂O₇ (structure by analogy)"]}, "unpaired_electrons": {"+1": 0, "0": 1}}, "structure": {"cell": {"a": 6.97, "b": 10.226, "c": 13.758, "beta": 120.36}, "sites": [["Rb", "4e", 0.1648, 0.0537, 0.4207], ["Ba", "4e", 0.1711, 0.0588, 0.9122], ["Sc", "4e", 0.4777, 0.5039, 0.7343], ["Si", "4e", 0.1155, 0.2482, 0.6229], ["Si", "4e", 0.2503, 0.7465, 0.816], ["Si", "4e", 0.3698, 0.7357, 0.058], ["O", "4e", 0.0092, 0.2478, 0.2067], ["O", "4e", 0.0998, 0.7149, 0.0048], ["O", "4e", 0.1939, 0.1072, 0.1107], ["O", "4e", 0.2408, 0.6297, 0.7364], ["O", "4e", 0.2793, 0.1275, 0.6536], ["O", "4e", 0.3014, 0.6069, 0.295], ["O", "4e", 0.4097, 0.706, 0.9498], ["O", "4e", 0.44, 0.6132, 0.5899], ["O", "4e", 0.4945, 0.1252, 0.352]], "relaxed_in": "r²SCAN", "starting_structure": "a measured one from the Crystallography Open Database"}, "ground_state": {"method": "r²SCAN", "program": "our DFT code", "energy_above_hull_meV_per_atom": 0, "magnetic_order": "none"}, "notes_on_the_results": {"notes": ["Aligned by the mean electrostatic potential, HSE06's valence-band top lies 0.80 eV below r²SCAN's, and its conduction-band bottom 0.24 eV above r²SCAN's, whose gap is 5.46 eV with the supercell's settings. Unless it is said below, a deep level stays put while those edges move, so its depth changes by that edge's shift.", "The formation energies and levels are from single points in our DFT code with r²SCAN, at the same k-point, on the structures that VASP relaxed: the perfect cell's and the defect's at charges of +1, 0 and −1. The elements' energies are our DFT code's too, as the chemical potentials are. The structures, the spins, the orbitals that decide which states count and the relaxation that follows a capture are VASP's. So are r²SCAN's own gap and band edges above.", "At a charge of +1, it has 7 O at 2.48 to 3.26 Å, where Ba had 7 O at 2.65 to 3.16 Å. At a charge of 0, with one unpaired electron and 74% of the atoms' spin on one La, it has 6 O at 2.54 to 2.69 Å, where Ba had 7 O at 2.65 to 3.16 Å (of which 1 O is now 3.56 Å away). At a charge of −1, it has 6 O at 2.51 to 2.79 Å, where Ba had 7 O at 2.65 to 3.16 Å (of which 1 O is now 3.69 Å away), and lies 0.4 Å off the site.", "The following capture's numbers are only for information, and aren't settled, since the energy of one of its two charges isn't. At a charge of 0 the defect can capture a hole from the valence-band top, which frees 5.42 eV. The atoms then move, by 3.6 amu^½ Å in mass-weighted distance, and give 0.95 eV to phonons, so the emission peaks at 4.47 eV. Of that relaxation, 0.39 eV is the correction for the cell's size, mostly for the ions' polarisation beyond it. The motion and its forces are only those within the cell. By the forces that set off that motion, the phonons' mean energy is 68 meV, and so the Huang–Rhys factor is 14. That makes the band 0.60 eV wide at half its height in the cold, and 0.64 eV at 300 K. The two states' parabolas cross 5.2 eV up, which is the classical barrier to capture without light. Any error in HSE06's gap passes into these energies.", "At a charge of 0 the electron settles on La, whose empty 4f levels r²SCAN puts too low, so that charge's energy and levels aren't settled. Whether a charge more negative than 0 is stable isn't known, since that turns on an energy that this method can't give.", "These numbers aren't settled, and are only for information. With the Fermi level at the valence-band top, the formation energy came out at 1.73 eV at a charge of 0 and 8.22 eV at −1. Counted from the valence-band top, the runs put the level (+1/0) at 5.42 eV and the level (0/−1) at 6.50 eV.", "O₂ is taken as no richer than at 1000 K and 1 bar, and all else is at 0 K. With the Fermi level less than 3.69 eV above the valence-band top its energy is below zero, so it would form until it had pushed the Fermi level back.", "Only the nearest neighbours are listed, so longer bonds may be left out. HSE06 often makes so wide a gap too narrow, by a few tenths of an eV or, in the widest, by over 2 eV, so levels may lie further from one edge or both than is given, and one just inside the true gap may be missed. The edges' error also passes into the formation energies of charged states, and of those with a shallow or localised carrier.", "Since r²SCAN puts La's 4f levels too low, the charge of 0 may not be stable at all."]}, "run_times": {"this_property": ["Our DFT code, r²SCAN single point (60 atoms, 12 k-points): 15 s on 16 vCPUs (Intel Xeon).", "Our DFT code, HSE06 single point with band energies (60 atoms, 8 k-points, bands at 1 k-point): 5.2 min on 32 vCPUs (Intel Xeon).", "Our DFT code, r²SCAN single point with band energies (60 atoms, 36 k-points, bands at 4 k-points): 16 s on 16 vCPUs (AMD EPYC).", "Our DFT code, r²SCAN DFPT Γ-point phonons, permittivity and Born charges with their ground state (60 atoms, 12 k-points, further k-points of its own for the field's response): 4.9 min on 16 vCPUs (Intel Xeon).", "pydefect, finite-size charge corrections, 12 runs: 2 to 3 s each on 4 vCPUs (Intel Xeon), summing to 25 s.", "Our DFT code, r²SCAN single point, 4 runs (120 atoms, 1 k-point): from 41 s to 2.0 min (spin-polarised) on 4 vCPUs (Intel Xeon), summing to 5.5 min.", "Its runs, timed or not, include those on the perfect crystal, and any on an element, but not those behind its hull of competing phases."]}}